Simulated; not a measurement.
{"pair": "Ti–Nb", "atomic_numbers": [22, 41], "series": ["Short-range repulsion between Ti and another atom", "Short-range repulsion between Nb and another atom"], "about": "The energy of two neutral atoms as they're pushed together, over that of the separate atoms in the same method. It sets how an ion scatters and slows in plasma etching, sputtering and implantation. Each value is that of the lowest electronic state found with the nuclei at rest. A real collision can be too fast to stay in that state, and can eject electrons, and in a solid the neighbours change the last few eV.", "method": "All-electron calculations in PySCF, spin-unrestricted, with scalar relativity (spin-free X2C), Gaussian nuclei, density fitting and no spin–orbit coupling. The basis is Dyall's uncontracted all-electron triple-zeta one, to which we added even-tempered diffuse functions, and d and f functions in its gaps. It has no counterpoise correction. Of the functionals, r²SCAN is the main one, and only ωB97M-V has a term for dispersion.", "search": "At each distance r²SCAN searched the spins and the numbers of filled σ, π, δ and φ orbitals, in the like double-zeta basis, with real orbitals and the symmetry C2v. It moved one electron at a time, tried the neighbouring distances' configurations and orbitals, and tried opposite spins on the two atoms. The other methods ranked up to twelve of its configurations within 2 eV of its lowest, in that basis. Its own lowest few and each of theirs were then run in the triple-zeta basis, where each method gives its lowest. They all start from r²SCAN's orbitals, so they can miss a state that it puts higher or lacks, as where Hartree–Fock would part the two spins further, or slide into another of the same symmetry. No solution's stability was tested, so one may be a saddle point, and too high. For each free atom, up to eight within 2 eV were run in every method. A d-block atom was also run from every high-spin filling of its s and d orbitals, and of their hybrids. Under about 100 eV, Hartree–Fock then made a like search of its own for the pair, and gives the lower of its two results. MP2 and CCSD(T) weren't run on that search's states.", "correlated_methods": "CCSD(T) is unrestricted MP2 in the triple-zeta basis, plus the difference between CCSD(T) and MP2 in the double-zeta one, without its highest empty orbitals. For the pair it's the lowest over the configurations that are lowest in r²SCAN, ωB97M-V or MP2. A run with an amplitude over 0.6 has broken down, and isn't counted, for the pair or for an atom. CCSD(T) also needs the same Hartree–Fock determinant in both bases. So under 100 eV it isn't given where a jump in the difference between their MP2 correlation energies suggests otherwise, as at about 0.2% of points. MP2 and CCSD(T) correlate the outer 35 of the 63 electrons, and are given only at distances where a gap still lies between those and the rest. In MP2 tests of four heavy pairs that freeze shallow shells, that raised the repulsion by up to 4% at 20 to 110 eV, and by up to 16% at a few eV.", "formulas": "ZBL, Kr–C and Molière aren't calculations of this pair. They're the general screened Coulomb formulas that simulators of sputtering and implantation use, with the last two on Firsov's screening length, as in SDTrimSP's manual (Mutzke et al., report IPP 2019-02).", "numerical_checks": "A sample of 89 pairs was searched again, about twice as widely. Atoms with open d shells are the hardest to search, and there is one such atom in 39 of those pairs, and two in 14. Of the sample's 1845 distances, the second search was over 0.05 eV lower at 5 (at worst by 0.08 eV, for Mg–La at 2.2 Å, or 4% of its energy of 2.11 eV), and the first at 4 (at worst by 0.12 eV, for Br–Zr at 2 Å, or 7.1% of its energy of -1.67 eV). At 24 test geometries of 12 pairs, a much finer grid, exact integrals on the same density, and dropping fewer nearly dependent functions each moved r²SCAN's repulsion by at most 0.004 eV, and at most 0.7%.", "lab_check": "This sort of pair hasn't been checked against measurements, which we have only for pairs of noble gases. Pairs of noble gases missed our check against 26 curves of 14 pairs, which were fitted to the scattering of fast beams between 1954 and 1974, and mostly come from one review (Leonas, Sov. Phys. Usp. 15, 266 (1973)). At the middles of those curves, from 0.4 to 78 eV, r²SCAN's closest approach is off by a mean 5.4% (the mark was 5%, the signed mean is +3.7% and the worst 13%), CCSD(T)'s by 5.4% and the ZBL formula's by 9.7%. In its changes between pairs, of a mean 0.61 Å, r²SCAN is off by 21% (the mark was a third), with the right sign in 219 of the 222 over 0.1 Å.", "doubts": ["CCSD(T) puts the free Ti atom's configuration that is lowest in r²SCAN 0.9 eV over another. So the two methods' curves end in unlike atoms, and r²SCAN's last few eV are less sure, as are the formulas' errors against them.", "Some of these results are doubtful; see the notes after them."], "free_atoms_in_r²SCAN": {"Ti": {"spin": 4, "highest_filled_level_eV": -2.77, "spin_in_other_methods": {"PBE0": 2, "ωB97M-V": 2, "Hartree–Fock": 2, "MP2": 2, "CCSD(T)": 2}}, "Nb": {"spin": 5, "highest_filled_level_eV": -3.63}}, "energies_eV": [{"distance_Å": 0.25, "r²SCAN": 9411.6, "LDA": 9389.4, "PBE0": 9406.6, "ωB97M-V": 9411.9, "Hartree–Fock": 9422.7, "ZBL": 9510.0, "Kr–C": 9391.9, "Molière": 9383.3}, {"distance_Å": 0.3, "r²SCAN": 6248.6, "LDA": 6228.8, "PBE0": 6244.5, "ωB97M-V": 6249.1, "Hartree–Fock": 6260.6, "ZBL": 6173.0, "Kr–C": 6141.6, "Molière": 6349.1}, {"distance_Å": 0.35, "r²SCAN": 4233.8, "LDA": 4218.4, "PBE0": 4230.7, "ωB97M-V": 4234.2, "Hartree–Fock": 4242.7, "MP2": 4237.0, "CCSD(T)": 4238.6, "ZBL": 4182.0, "Kr–C": 4181.9, "Molière": 4496.2}, {"distance_Å": 0.4, "r²SCAN": 2923.7, "LDA": 2911.2, "PBE0": 2921.6, "ωB97M-V": 2924.2, "Hartree–Fock": 2931.1, "MP2": 2925.3, "CCSD(T)": 2926.9, "ZBL": 2929.3, "Kr–C": 2936.7, "Molière": 3288.1}, {"distance_Å": 0.45, "r²SCAN": 2095.9, "LDA": 2084.7, "PBE0": 2094.3, "ωB97M-V": 2095.9, "Hartree–Fock": 2104.2, "MP2": 2095.4, "CCSD(T)": 2097.5, "ZBL": 2107.8, "Kr–C": 2113.9, "Molière": 2461.0}, {"distance_Å": 0.5, "r²SCAN": 1542.2, "LDA": 1532.2, "PBE0": 1541.1, "ωB97M-V": 1542.4, "Hartree–Fock": 1551.1, "MP2": 1541.0, "CCSD(T)": 1543.8, "ZBL": 1550.4, "Kr–C": 1553.2, "Molière": 1873.8}, {"distance_Å": 0.6, "r²SCAN": 879.2, "LDA": 871.2, "PBE0": 878.3, "ωB97M-V": 879.5, "Hartree–Fock": 886.9, "MP2": 878.4, "CCSD(T)": 880.7, "ZBL": 883.4, "Kr–C": 881.0, "Molière": 1126.5}, {"distance_Å": 0.7, "r²SCAN": 520.5, "LDA": 514.1, "PBE0": 519.9, "ωB97M-V": 520.7, "Hartree–Fock": 527.8, "MP2": 519.5, "CCSD(T)": 521.7, "ZBL": 530.3, "Kr–C": 526.3, "Molière": 700.0}, {"distance_Å": 0.8, "r²SCAN": 303.2, "LDA": 297.5, "PBE0": 302.8, "ωB97M-V": 303.6, "Hartree–Fock": 311.3, "MP2": 301.8, "CCSD(T)": 304.2, "ZBL": 330.9, "Kr–C": 326.8, "Molière": 444.9}, {"distance_Å": 0.9, "r²SCAN": 178.6, "LDA": 173.7, "PBE0": 178.4, "ωB97M-V": 179.0, "Hartree–Fock": 186.9, "MP2": 176.5, "CCSD(T)": 179.5, "ZBL": 212.8, "Kr–C": 209.1, "Molière": 287.5}, {"distance_Å": 1.0, "r²SCAN": 108.4, "LDA": 104.0, "PBE0": 108.2, "ωB97M-V": 108.8, "Hartree–Fock": 116.7, "MP2": 105.9, "CCSD(T)": 109.1, "ZBL": 140.2, "Kr–C": 136.8, "Molière": 188.1}, {"distance_Å": 1.1, "r²SCAN": 65.22, "LDA": 61.15, "PBE0": 65.04, "ωB97M-V": 65.55, "Hartree–Fock": 73.56, "MP2": 62.65, "CCSD(T)": 65.86, "ZBL": 94.34, "Kr–C": 91.03, "Molière": 124.4}, {"distance_Å": 1.2, "r²SCAN": 38.51, "LDA": 34.67, "PBE0": 38.38, "ωB97M-V": 38.88, "Hartree–Fock": 46.91, "MP2": 35.66, "CCSD(T)": 39.01, "ZBL": 64.66, "Kr–C": 61.4, "Molière": 82.89}, {"distance_Å": 1.3, "r²SCAN": 21.75, "LDA": 18.07, "PBE0": 21.67, "ωB97M-V": 22.16, "Hartree–Fock": 30.16, "MP2": 18.58, "CCSD(T)": 22.07, "ZBL": 45.06, "Kr–C": 41.86, "Molière": 55.65}, {"distance_Å": 1.4, "r²SCAN": 11.27, "LDA": 7.726, "PBE0": 11.25, "ωB97M-V": 11.71, "Hartree–Fock": 19.17, "MP2": 7.801, "CCSD(T)": 11.4, "ZBL": 31.88, "Kr–C": 28.78, "Molière": 37.58}, {"distance_Å": 1.5, "r²SCAN": 4.925, "LDA": 1.512, "PBE0": 4.996, "ωB97M-V": 5.435, "Hartree–Fock": 12.44, "MP2": 1.706, "CCSD(T)": 4.705, "ZBL": 22.87, "Kr–C": 19.92, "Molière": 25.51}, {"distance_Å": 1.6, "r²SCAN": 1.074, "LDA": -2.09, "PBE0": 1.184, "ωB97M-V": 1.764, "Hartree–Fock": 8.431, "MP2": -2.374, "CCSD(T)": 1.173, "ZBL": 16.62, "Kr–C": 13.87, "Molière": 17.39}, {"distance_Å": 1.8, "r²SCAN": -2.061, "LDA": -5.128, "PBE0": -1.842, "ωB97M-V": -1.221, "Hartree–Fock": 4.608, "MP2": -1.866, "CCSD(T)": -1.964, "ZBL": 9.084, "Kr–C": 6.81, "Molière": 8.175}, {"distance_Å": 2.0, "r²SCAN": -2.463, "LDA": -5.26, "PBE0": -2.102, "ωB97M-V": -1.43, "Hartree–Fock": 2.674, "MP2": -2.397, "CCSD(T)": -2.825, "ZBL": 5.164, "Kr–C": 3.392, "Molière": 3.891}], "closest_approach": {"about": "The turning point of a head-on collision with that energy in the centre-of-mass frame, by interpolating each method's energies.", "values": [{"energy_eV": 1, "distance_Å": {"r²SCAN": 1.603, "LDA": 1.511, "PBE0": 1.607, "ωB97M-V": 1.63, "MP2": 1.512, "CCSD(T)": 1.607, "ZBL": 2.647, "Kr–C": 2.358, "Molière": 2.373}, "formulas'_errors_in_%_of_r²SCAN's_distance": {"ZBL": 65.1, "Kr–C": 47.1, "Molière": 48.0}, "of_the_methods_but_Hartree–Fock": {"spread_in_%_of_r²SCAN's_distance": 7.4, "against_ZBL": "all stop the atoms closer together"}}, {"energy_eV": 3, "distance_Å": {"r²SCAN": 1.543, "LDA": 1.471, "PBE0": 1.545, "ωB97M-V": 1.559, "Hartree–Fock": 1.956, "MP2": 1.475, "CCSD(T)": 1.541, "ZBL": 2.204, "Kr–C": 2.036, "Molière": 2.071}, "formulas'_errors_in_%_of_r²SCAN's_distance": {"ZBL": 42.9, "Kr–C": 32.0, "Molière": 34.2}, "of_the_methods_but_Hartree–Fock": {"spread_in_%_of_r²SCAN's_distance": 5.7, "against_ZBL": "all stop the atoms closer together"}}, {"energy_eV": 10, "distance_Å": {"r²SCAN": 1.416, "LDA": 1.373, "PBE0": 1.416, "ωB97M-V": 1.423, "Hartree–Fock": 1.554, "MP2": 1.375, "CCSD(T)": 1.417, "ZBL": 1.767, "Kr–C": 1.691, "Molière": 1.746}, "formulas'_errors_in_%_of_r²SCAN's_distance": {"ZBL": 24.8, "Kr–C": 19.4, "Molière": 23.3}, "of_the_methods_but_Hartree–Fock": {"spread_in_%_of_r²SCAN's_distance": 3.5, "against_ZBL": "all stop the atoms closer together"}}, {"energy_eV": 30, "distance_Å": {"r²SCAN": 1.245, "LDA": 1.224, "PBE0": 1.244, "ωB97M-V": 1.247, "Hartree–Fock": 1.301, "MP2": 1.228, "CCSD(T)": 1.247, "ZBL": 1.418, "Kr–C": 1.389, "Molière": 1.458}, "formulas'_errors_in_%_of_r²SCAN's_distance": {"ZBL": 13.9, "Kr–C": 11.6, "Molière": 17.1}, "of_the_methods_but_Hartree–Fock": {"spread_in_%_of_r²SCAN's_distance": 1.9, "against_ZBL": "all stop the atoms closer together"}}, {"energy_eV": 100, "distance_Å": {"r²SCAN": 1.016, "LDA": 1.007, "PBE0": 1.016, "ωB97M-V": 1.017, "Hartree–Fock": 1.033, "MP2": 1.011, "CCSD(T)": 1.017, "ZBL": 1.085, "Kr–C": 1.077, "Molière": 1.154}, "formulas'_errors_in_%_of_r²SCAN's_distance": {"ZBL": 6.8, "Kr–C": 6.0, "Molière": 13.5}, "of_the_methods_but_Hartree–Fock": {"spread_in_%_of_r²SCAN's_distance": 1.0, "against_ZBL": "all stop the atoms closer together"}}, {"energy_eV": 300, "distance_Å": {"r²SCAN": 0.802, "LDA": 0.798, "PBE0": 0.802, "ωB97M-V": 0.802, "Hartree–Fock": 0.807, "MP2": 0.801, "CCSD(T)": 0.803, "ZBL": 0.822, "Kr–C": 0.819, "Molière": 0.89}, "formulas'_errors_in_%_of_r²SCAN's_distance": {"ZBL": 2.5, "Kr–C": 2.1, "Molière": 11.0}, "of_the_methods_but_Hartree–Fock": {"spread_in_%_of_r²SCAN's_distance": 0.5, "against_ZBL": "all stop the atoms closer together"}}, {"energy_eV": 1000, "distance_Å": {"r²SCAN": 0.576, "LDA": 0.575, "PBE0": 0.576, "ωB97M-V": 0.576, "Hartree–Fock": 0.578, "MP2": 0.576, "CCSD(T)": 0.577, "ZBL": 0.577, "Kr–C": 0.577, "Molière": 0.624}, "formulas'_errors_in_%_of_r²SCAN's_distance": {"ZBL": 0.1, "Kr–C": 0.1, "Molière": 8.4}, "of_the_methods_but_Hartree–Fock": {"spread_in_%_of_r²SCAN's_distance": 0.3, "against_ZBL": "all stop the atoms closer together"}}, {"energy_eV": 3000, "distance_Å": {"r²SCAN": 0.3963, "LDA": 0.3957, "PBE0": 0.3962, "ωB97M-V": 0.3964, "Hartree–Fock": 0.3967, "MP2": 0.3964, "CCSD(T)": 0.3965, "ZBL": 0.3965, "Kr–C": 0.3969, "Molière": 0.4155}, "formulas'_errors_in_%_of_r²SCAN's_distance": {"ZBL": 0.0, "Kr–C": 0.1, "Molière": 4.8}, "of_the_methods_but_Hartree–Fock": {"spread_in_%_of_r²SCAN's_distance": 0.2, "against_ZBL": "all stop the atoms closer together"}}]}, "momentum_transfer_cross_section": {"about": "The classical scattering integral of 1 − cos θ over the impact area, at that energy in the centre-of-mass frame, by our own quadrature. A calculated curve counts only where it's positive, so the pair's attraction is left out. The nuclear stopping is the energy that the moving atom loses to one at rest, integrated over the impact area, and so is that area times half its loss in a head-on collision. It's for the elements' mean masses, and leaves out electronic stopping.", "values": [{"energy_eV": 100, "area_Å²": {"r²SCAN": 3.73, "LDA": 3.66, "PBE0": 3.73, "ωB97M-V": 3.73, "MP2": 3.69, "CCSD(T)": 3.75, "ZBL": 4.35, "Kr–C": 4.27, "Molière": 4.83}, "formulas'_errors_in_%_of_r²SCAN's_area": {"ZBL": 16.7, "Kr–C": 14.4, "Molière": 29.5}, "nuclear_stopping": {"Ti on Nb": {"energy_in_the_laboratory_eV": 152, "eV_Å²": {"r²SCAN": 254.0, "ZBL": 296.0}}, "Nb on Ti": {"energy_in_the_laboratory_eV": 294, "eV_Å²": {"r²SCAN": 493.0, "ZBL": 575.0}}}}, {"energy_eV": 300, "area_Å²": {"r²SCAN": 2.39, "LDA": 2.37, "PBE0": 2.39, "ωB97M-V": 2.39, "MP2": 2.39, "CCSD(T)": 2.4, "ZBL": 2.57, "Kr–C": 2.55, "Molière": 2.99}, "formulas'_errors_in_%_of_r²SCAN's_area": {"ZBL": 7.5, "Kr–C": 6.7, "Molière": 24.9}, "nuclear_stopping": {"Ti on Nb": {"energy_in_the_laboratory_eV": 455, "eV_Å²": {"r²SCAN": 488.0, "ZBL": 524.0}}, "Nb on Ti": {"energy_in_the_laboratory_eV": 882, "eV_Å²": {"r²SCAN": 947.0, "ZBL": 1020.0}}}}, {"energy_eV": 1000, "area_Å²": {"r²SCAN": 1.32, "LDA": 1.31, "PBE0": 1.32, "ωB97M-V": 1.32, "MP2": 1.32, "CCSD(T)": 1.32, "ZBL": 1.32, "Kr–C": 1.32, "Molière": 1.56}, "formulas'_errors_in_%_of_r²SCAN's_area": {"ZBL": 0.4, "Kr–C": 0.2, "Molière": 18.7}, "nuclear_stopping": {"Ti on Nb": {"energy_in_the_laboratory_eV": 1515, "eV_Å²": {"r²SCAN": 896.0, "ZBL": 899.0}}, "Nb on Ti": {"energy_in_the_laboratory_eV": 2941, "eV_Å²": {"r²SCAN": 1740.0, "ZBL": 1750.0}}}}, {"energy_eV": 3000, "area_Å²": {"r²SCAN": 0.656, "LDA": 0.654, "PBE0": 0.656, "ωB97M-V": 0.656, "MP2": 0.657, "CCSD(T)": 0.657, "ZBL": 0.655, "Kr–C": 0.656, "Molière": 0.747}, "formulas'_errors_in_%_of_r²SCAN's_area": {"ZBL": -0.2, "Kr–C": -0.1, "Molière": 13.9}, "nuclear_stopping": {"Ti on Nb": {"energy_in_the_laboratory_eV": 4546, "eV_Å²": {"r²SCAN": 1340.0, "ZBL": 1340.0}}, "Nb on Ti": {"energy_in_the_laboratory_eV": 8823, "eV_Å²": {"r²SCAN": 2600.0, "ZBL": 2590.0}}}}]}, "electronic_states": {"about": "In r²SCAN. The screening is the energy as a share of the bare nuclei's repulsion. The spin is the excess of electrons with one spin over those with the other, or 2S. Where S² is well over S(S + 1), the determinant mixes several spin states, and its spin needn't be the true ground state's. Other methods' spins are given where their lowest configuration's differs. A dipole is positive if the second atom's end is. The next configuration's energy is over the lowest's, and is given only where one that was run lies within 1 eV. It has to differ in its numbers of σ, π, δ or φ electrons, or of doubly filled orbitals.", "values": [{"distance_Å": 0.25, "screening": 0.181, "electrons": "25 σ, 26 π, 12 δ", "spin": 3, "S²": 3.76, "highest_filled_level_eV": -5.28, "dipole_D": 2.28, "spin_in_other_methods": {"LDA": 1}, "next_configuration_eV": 0.69, "starts_tried": 10}, {"distance_Å": 0.3, "screening": 0.144, "electrons": "25 σ, 26 π, 12 δ", "spin": 3, "S²": 3.76, "highest_filled_level_eV": -5.67, "dipole_D": 2.01, "starts_tried": 18}, {"distance_Å": 0.35, "screening": 0.114, "electrons": "27 σ, 26 π, 10 δ", "spin": 5, "S²": 8.75, "highest_filled_level_eV": -5.28, "dipole_D": 0.59, "starts_tried": 22}, {"distance_Å": 0.4, "screening": 0.09, "electrons": "27 σ, 26 π, 10 δ", "spin": 5, "S²": 8.75, "highest_filled_level_eV": -4.77, "dipole_D": -0.57, "starts_tried": 17}, {"distance_Å": 0.45, "screening": 0.0726, "electrons": "27 σ, 28 π, 8 δ", "spin": 1, "S²": 0.76, "highest_filled_level_eV": -5.17, "dipole_D": -1.21, "next_configuration_eV": 0.77, "starts_tried": 14}, {"distance_Å": 0.5, "screening": 0.0594, "electrons": "27 σ, 28 π, 8 δ", "spin": 1, "S²": 0.76, "highest_filled_level_eV": -4.04, "dipole_D": -2.3, "starts_tried": 9}, {"distance_Å": 0.6, "screening": 0.0406, "electrons": "27 σ, 28 π, 8 δ", "spin": 1, "S²": 0.75, "highest_filled_level_eV": -3.39, "dipole_D": -2.66, "starts_tried": 6}, {"distance_Å": 0.7, "screening": 0.0281, "electrons": "27 σ, 28 π, 8 δ", "spin": 1, "S²": 0.75, "highest_filled_level_eV": -3.27, "dipole_D": -2.44, "starts_tried": 6}, {"distance_Å": 0.8, "screening": 0.0187, "electrons": "27 σ, 28 π, 8 δ", "spin": 1, "S²": 0.76, "highest_filled_level_eV": -3.26, "dipole_D": -1.13, "starts_tried": 7}, {"distance_Å": 0.9, "screening": 0.0124, "electrons": "27 σ, 28 π, 8 δ", "spin": 1, "S²": 0.76, "highest_filled_level_eV": -4.59, "dipole_D": 0.73, "starts_tried": 7}, {"distance_Å": 1.0, "screening": 0.00835, "electrons": "28 σ, 27 π, 8 δ", "spin": 1, "S²": 0.75, "highest_filled_level_eV": -4.86, "dipole_D": 0.67, "next_configuration_eV": 0.18, "starts_tried": 13}, {"distance_Å": 1.1, "screening": 0.00552, "electrons": "28 σ, 28 π, 7 δ", "spin": 1, "S²": 0.75, "highest_filled_level_eV": -4.64, "dipole_D": 0.6, "next_configuration_eV": 0.51, "starts_tried": 16}, {"distance_Å": 1.2, "screening": 0.00356, "electrons": "28 σ, 28 π, 7 δ", "spin": 1, "S²": 0.75, "highest_filled_level_eV": -3.61, "dipole_D": 0.2, "starts_tried": 24}, {"distance_Å": 1.3, "screening": 0.00218, "electrons": "28 σ, 28 π, 7 δ", "spin": 1, "S²": 0.75, "highest_filled_level_eV": -2.92, "dipole_D": -0.2, "starts_tried": 24}, {"distance_Å": 1.4, "screening": 0.00121, "electrons": "28 σ, 28 π, 7 δ", "spin": 1, "S²": 0.75, "highest_filled_level_eV": -2.48, "dipole_D": -0.51, "spin_in_other_methods": {"Hartree–Fock": 3}, "next_configuration_eV": 0.73, "starts_tried": 26}, {"distance_Å": 1.5, "screening": 0.000569, "electrons": "28 σ, 28 π, 7 δ", "spin": 1, "S²": 0.75, "highest_filled_level_eV": -2.24, "dipole_D": -0.72, "spin_in_other_methods": {"Hartree–Fock": 3}, "next_configuration_eV": 0.19, "starts_tried": 26}, {"distance_Å": 1.6, "screening": 0.000132, "electrons": "29 σ, 28 π, 6 δ", "spin": 1, "S²": 1.76, "highest_filled_level_eV": -3.21, "dipole_D": -0.77, "spin_in_other_methods": {"LDA": 3, "PBE0": 3, "ωB97M-V": 3, "CCSD(T)": 3}, "next_configuration_eV": 0.27, "starts_tried": 30}, {"distance_Å": 1.8, "screening": -0.000286, "electrons": "29 σ, 28 π, 6 δ", "spin": 3, "S²": 3.77, "highest_filled_level_eV": -3.65, "dipole_D": -0.69, "spin_in_other_methods": {"MP2": 1}, "next_configuration_eV": 0.44, "starts_tried": 33}, {"distance_Å": 2.0, "screening": -0.000379, "electrons": "29 σ, 28 π, 6 δ", "spin": 3, "S²": 3.94, "highest_filled_level_eV": -3.73, "dipole_D": -0.2, "next_configuration_eV": 0.26, "starts_tried": 35}]}, "convergence_with_the_basis": [{"distance_Å": 0.4, "r²SCAN_eV": {"double_zeta": 2947.9, "triple_zeta": 2923.7, "quadruple_zeta": 2920.8}, "triple_over_quadruple_in_%": 0.1}, {"distance_Å": 0.8, "r²SCAN_eV": {"double_zeta": 307.2, "triple_zeta": 303.2, "quadruple_zeta": 302.1}, "triple_over_quadruple_in_%": 0.4}, {"distance_Å": 1.2, "r²SCAN_eV": {"double_zeta": 39.15, "triple_zeta": 38.51, "quadruple_zeta": 38.25}, "triple_over_quadruple_in_%": 0.7}, {"distance_Å": 1.5, "r²SCAN_eV": {"double_zeta": 5.047, "triple_zeta": 4.925, "quadruple_zeta": 4.881}, "triple_over_quadruple_in_%": 0.9}], "against_VASP": {"about": "How close VASP's PAW files can come. These are other runs than those above: r²SCAN without spin and with Fermi smearing of 0.3 eV, for the pair and its atoms, so that both codes treat spin and occupations alike. The values are free energies. VASP had its PBE-made files, a cubic box of 11 Å and the stated cutoff. Its error is against PySCF with all electrons, and includes those of its frozen cores, its overlapping spheres, its cutoff and its box, and that of PySCF's basis. The box's reached 3.5% in tests with Cs, at 3 eV. VASP's error is given as a percentage only where the all-electron repulsion is over 3 eV. A null is a run that didn't converge or finish, as VASP's may not where its spheres overlap far.", "values": [{"distance_Å": 0.9, "all_electrons_eV": 175.8, "VASP_eV": {"Ti and Nb_pv at 400 eV": 128.6, "Ti_pv and Nb_sv at 400 eV": 155.0, "Ti_sv_GW and Nb_sv_GW at 900 eV": 188.1}, "error_in_%": {"Ti and Nb_pv at 400 eV": -26.9, "Ti_pv and Nb_sv at 400 eV": -11.9, "Ti_sv_GW and Nb_sv_GW at 900 eV": 7.0}}, {"distance_Å": 1.0, "all_electrons_eV": 105.1, "VASP_eV": {"Ti and Nb_pv at 400 eV": 87.71, "Ti_pv and Nb_sv at 400 eV": 99.19, "Ti_sv_GW and Nb_sv_GW at 900 eV": 111.2}, "error_in_%": {"Ti and Nb_pv at 400 eV": -16.6, "Ti_pv and Nb_sv at 400 eV": -5.6, "Ti_sv_GW and Nb_sv_GW at 900 eV": 5.8}}, {"distance_Å": 1.1, "all_electrons_eV": 62.03, "VASP_eV": {"Ti and Nb_pv at 400 eV": 58.81, "Ti_pv and Nb_sv at 400 eV": 62.11, "Ti_sv_GW and Nb_sv_GW at 900 eV": 64.72}, "error_in_%": {"Ti and Nb_pv at 400 eV": -5.2, "Ti_pv and Nb_sv at 400 eV": 0.1, "Ti_sv_GW and Nb_sv_GW at 900 eV": 4.3}}, {"distance_Å": 1.2, "all_electrons_eV": 35.41, "VASP_eV": {"Ti and Nb_pv at 400 eV": 37.97, "Ti_pv and Nb_sv at 400 eV": 36.49, "Ti_sv_GW and Nb_sv_GW at 900 eV": 36.52}, "error_in_%": {"Ti and Nb_pv at 400 eV": 7.2, "Ti_pv and Nb_sv at 400 eV": 3.1, "Ti_sv_GW and Nb_sv_GW at 900 eV": 3.1}}, {"distance_Å": 1.3, "all_electrons_eV": 18.64, "VASP_eV": {"Ti and Nb_pv at 400 eV": 23.02, "Ti_pv and Nb_sv at 400 eV": 19.47, "Ti_sv_GW and Nb_sv_GW at 900 eV": 19.04}, "error_in_%": {"Ti and Nb_pv at 400 eV": 23.5, "Ti_pv and Nb_sv at 400 eV": 4.5, "Ti_sv_GW and Nb_sv_GW at 900 eV": 2.1}}, {"distance_Å": 1.4, "all_electrons_eV": 8.102, "VASP_eV": {"Ti and Nb_pv at 400 eV": 12.37, "Ti_pv and Nb_sv at 400 eV": 8.816, "Ti_sv_GW and Nb_sv_GW at 900 eV": 8.167}, "error_in_%": {"Ti and Nb_pv at 400 eV": 52.7, "Ti_pv and Nb_sv at 400 eV": 8.8, "Ti_sv_GW and Nb_sv_GW at 900 eV": 0.8}}, {"distance_Å": 1.5, "all_electrons_eV": 1.646, "VASP_eV": {"Ti and Nb_pv at 400 eV": 5.074, "Ti_pv and Nb_sv at 400 eV": 2.402, "Ti_sv_GW and Nb_sv_GW at 900 eV": 1.596}}, {"distance_Å": 1.6, "all_electrons_eV": -2.115, "VASP_eV": {"Ti and Nb_pv at 400 eV": 0.35, "Ti_pv and Nb_sv at 400 eV": -1.362, "Ti_sv_GW and Nb_sv_GW at 900 eV": -2.172}}, {"distance_Å": 1.8, "all_electrons_eV": -5.12, "VASP_eV": {"Ti and Nb_pv at 400 eV": -4.143, "Ti_pv and Nb_sv at 400 eV": -4.679, "Ti_sv_GW and Nb_sv_GW at 900 eV": -5.146}}, {"distance_Å": 2.0, "all_electrons_eV": -5.55, "VASP_eV": {"Ti and Nb_pv at 400 eV": -5.299, "Ti_pv and Nb_sv at 400 eV": -5.39, "Ti_sv_GW and Nb_sv_GW at 900 eV": -5.563}}, {"distance_Å": 2.2, "all_electrons_eV": -5.121, "VASP_eV": {"Ti and Nb_pv at 400 eV": -5.102, "Ti_pv and Nb_sv at 400 eV": -5.059, "Ti_sv_GW and Nb_sv_GW at 900 eV": -5.128}}]}, "notes_on_the_results": {"doubts": ["At 0.8, 1.8, 2 Å a coupled-cluster amplitude is over 0.25, so one determinant describes the pair poorly, and MP2 and CCSD(T) are less sure there.", "At 1.3, 1.4, 1.5, 1.6 Å MP2 is over 1.5 eV and over 10% from CCSD(T), so its second order isn't enough there."]}, "run_times": ["a free atom's levels in PySCF, in r²SCAN and then Hartree–Fock, to choose its frozen core, 2 runs (1 atoms): 5 to 13 s each on 16 vCPUs (AMD EPYC).", "all-electron runs of a free atom in PySCF: a search of its configurations in r²SCAN, and then LDA, PBE0, ωB97M-V, Hartree–Fock, MP2 and CCSD(T), 2 runs (1 atoms): 135 to 364 s each on 16 vCPUs (AMD EPYC).", "all-electron runs of the pair at each distance in PySCF: a search of its configurations in r²SCAN, and then LDA, PBE0, ωB97M-V, Hartree–Fock, MP2 and CCSD(T) (2 atoms): 12,736 s on 32 vCPUs (AMD EPYC).", "a search of the pair's configurations, in all-electron Hartree–Fock in PySCF (2 atoms): 1,789 s on 16 vCPUs (AMD EPYC).", "all-electron runs of a free atom in PySCF, from each high-spin filling of its s and d orbitals: r²SCAN, LDA, PBE0, ωB97M-V, Hartree–Fock, MP2 and CCSD(T), 2 runs (1 atoms): 83 to 454 s each on 16 vCPUs (Intel Xeon).", "all-electron r²SCAN single points without spin in PySCF, of the pair and its atoms (2 atoms): 178 s on 16 vCPUs (Intel Xeon)."]}